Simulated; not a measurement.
{"formula": "Rb2Au2Pb", "space_group": "C2/c", "property": "orbital make-up of the electronic states", "method": {"name": "r²SCAN, with Löwdin's projections of the states", "program": "our DFT code", "known_error": "In our tests on 61 crystals, our DFT code and VASP agreed within 0.05 eV on a centre and 1 point on a share nine times in ten, but another choice of orbitals often changes a share by 10 to 60% of itself, and typically moves a centre by 0.1 eV, or by 0.3 for an early metal's d and 0.7 for a metal's p."}, "notes": ["Our DFT code projects the states on free atoms' orbitals, made orthogonal by Löwdin's method, and our own script averages over energy, so counts and shares are approximate.", "A shell's centre is the mean energy of the middle 80% of its filled states, over all its element's atoms, and its marks are the means around their 10% and 90% points. Its count includes its share of the bonds, so a formally empty shell has one too.", "Energies are from the Fermi level, and states are counted down to −12 eV, or −17 for Rb 4p, Pb 6s and Pb 6p. A shell may have gaps between its marks, so its centre is a mean and needn't be a level. Weight in a distant band can pull a mark far out, and the centre too.", "Densities of states are of both spins, and are converged to about 5%, except beside narrow peaks and in dips. Those at the Fermi level are averaged over about 0.1 eV, so beside a steep edge they take in its tail.", "The empty d shell of Rb isn't projected on, though those of Ca, Sr and Ba are. So the other atoms' figures take in part of that weight, and can read up to about a fifth higher than they would beside one of those three.", "The rest of the states lies in shells that aren't named, such as most elements' outer s, or in no orbital, as between the atoms. Most metals' empty p shells aren't projected on, so their neighbours' counts and shares take in part of that weight.", "These states are calculated without spin–orbit coupling, which would split Au 5d, Pb 6p and Rb 4p."], "values": {"filled_shells": {"Rb 4p": {"electrons_per_atom": 6.0, "centre_eV": -12.51, "lower_mark_eV": -12.7, "upper_mark_eV": -12.4}, "Au 5d": {"electrons_per_atom": 9.8, "centre_eV": -4.1, "lower_mark_eV": -4.8, "upper_mark_eV": -3.4}, "Pb 6s": {"electrons_per_atom": 1.8, "centre_eV": -8.46, "lower_mark_eV": -9.3, "upper_mark_eV": -2.8}, "Pb 6p": {"electrons_per_atom": 3.0, "centre_eV": -2.11, "lower_mark_eV": -4.8, "upper_mark_eV": -0.3}}, "states_at_the_fermi_level_per_eV_per_atom": 0.21, "mean_states_per_eV_per_atom_in_ranges_from_the_fermi_level": {"−1.5 to 0 eV": 0.32, "−0.3 to 0 eV": 0.33, "0 to 0.3 eV": 0.25, "0 to 1.5 eV": 0.39}, "shares_at_the_fermi_level_percent": {"Pb 6p": 53, "Au 5d": 8, "Pb 6s": 3, "the rest": 36}, "states_at_the_fermi_level_per_eV_per_atom_of_its_element": {"Au 5d": 0.041, "Pb 6s": 0.027, "Pb 6p": 0.56}}, "structure": {"cell": {"a": 11.501, "b": 7.083, "c": 8.321, "beta": 100.62}, "sites": [["Rb", "8f", 0.1452, 0.1275, 0.1303], ["Au", "8f", 0.1426, 0.3495, 0.4964], ["Pb", "4e", 0, 0.5843, 0.25]], "relaxed_in": "r²SCAN", "starting_structure": "a calculated one from the Alexandria database"}, "ground_state": {"method": "r²SCAN", "program": "our DFT code", "energy_above_hull_meV_per_atom": 43, "magnetic_order": "none"}, "notes_on_the_results": {"notes": ["Within 1.5 eV of the Fermi level the density of states, per eV and atom and averaged over about 0.1 eV, is highest (0.61) at −0.35 eV. It stays above half of that from −0.53 to −0.18 eV. Within 1.5 eV of the Fermi level it is lowest (0.15) at −1.25 eV."]}, "run_times": {"this_property": ["Our DFT code, r²SCAN single point with density of states (10 atoms, 180 k-points, 968-point k-mesh for the density of states): 65 s on 16 vCPUs (Intel Xeon)."]}}